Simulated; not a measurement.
{"formula": "BaTaSe3", "space_group": "P6_3/mmc", "property": "Seebeck coefficient against doping and temperature", "of": {"carriers": "holes"}, "method": {"name": "Boltzmann equation at a constant relaxation time, on r²SCAN's bands with spin–orbit coupling and without rVV10", "program": "The DFT code and BoltzTraP2 26.3.1", "known_error": "In our tests on six undoped semimetals at 300 K, it had the wrong sign in four, and missed the measured coefficients by 9 to 177 μV/K. In later tests with the DFT code on ScAs and WSi₂, whose bands overlap by over 1 eV, it had the right signs, and missed their small coefficients by up to 7 μV/K. Our only test on a doped crystal whose bands overlap by over 0.1 eV in r²SCAN was Cu₃SbSe₄, which is really a semiconductor, and there it missed measured coefficients by up to 340 μV/K."}, "notes": ["BoltzTraP2 interpolated the bands from 610 k-points that symmetry leaves distinct, and misses further points near the edges by about 2 meV.", "Each mass is that of one parabolic band with as many holes and the same conductivity or Seebeck coefficient. Those are of the holes alone, and count the undoped crystal's own among them.", "The values without an axis are for grains of all orientations side by side.", "While one sign of carrier conducts, the coefficient depends on how the relaxation time changes with energy, and not on its length. The second set of values has scattering in proportion to the density of states, which in doped crystals missed measurements by more, nearly always falling short, and sometimes had the wrong sign. Among undoped semimetals it had the measured sign in CoSi, NbP, NbAs, TaAs and ScAs, but on r²SCAN's bands not in Fe₂VAl.", "Doping only moves the Fermi level in the static crystal's bands, which is crude at 10²¹ per cm³. Phonon drag and polarons are left out, and whether the crystal can be so doped or so heated isn't calculated."], "caution": "Some of these results are doubtful; see the notes after them.", "values": {"net_doping_per_cm3": [1e+18, 1e+19, 1e+20, 1e+21], "seebeck_coefficient_microvolt_per_K": {"300 K": [3, 3, 2, -3], "600 K": [4, 4, 3, -4], "900 K": [3, 3, 3, -4]}, "seebeck_coefficient_with_scattering_by_density_of_states_microvolt_per_K": {"300 K": [28, 28, 26, 24], "600 K": [53, 53, 52, 40], "900 K": [68, 68, 66, 47]}, "seebeck_coefficient_by_axis_microvolt_per_K": {"a": {"300 K": [-27, -27, -27, -24], "600 K": [-50, -50, -50, -43], "900 K": [-67, -67, -67, -57]}, "c": {"300 K": [15, 15, 13, 2], "600 K": [28, 27, 25, 6], "900 K": [33, 33, 31, 10]}}, "conductivity_over_relaxation_time_1e18_per_ohm_m_s": {"300 K": [98, 99, 99, 94], "600 K": [95, 95, 95, 93], "900 K": [93, 93, 93, 92]}, "conductivity_over_relaxation_time_by_axis_1e18_per_ohm_m_s": {"a": {"300 K": [43, 43, 42, 27], "600 K": [43, 42, 41, 28], "900 K": [42, 42, 41, 29]}, "c": {"300 K": [210, 210, 210, 230], "600 K": [200, 200, 200, 220], "900 K": [190, 200, 200, 220]}}, "undoped_seebeck_coefficient_microvolt_per_K": {"300 K": 3, "600 K": 4, "900 K": 3}, "undoped_seebeck_coefficient_with_scattering_by_density_of_states_microvolt_per_K": {"300 K": 28, "600 K": 53, "900 K": 68}, "undoped_seebeck_coefficient_by_axis_microvolt_per_K": {"a": {"300 K": -27, "600 K": -50, "900 K": -67}, "c": {"300 K": 15, "600 K": 28, "900 K": 33}}, "undoped_conductivity_over_relaxation_time_1e18_per_ohm_m_s": {"300 K": 98, "600 K": 95, "900 K": 93}, "undoped_conductivity_over_relaxation_time_by_axis_1e18_per_ohm_m_s": {"a": {"300 K": 43, "600 K": 43, "900 K": 42}, "c": {"300 K": 210, "600 K": 200, "900 K": 190}}, "undoped_carriers_of_each_sign_per_cm3": {"300 K": 7.6e+20, "600 K": 8e+20, "900 K": 8.7e+20}, "fermi_level_below_the_valence_band_top_eV": {"300 K": [0.26, 0.26, 0.27, 0.39], "600 K": [0.28, 0.28, 0.29, 0.4], "900 K": [0.29, 0.3, 0.3, 0.42]}, "conductivity_mass_in_electron_masses": {"300 K": [0.34, 0.34, 0.35, 0.4], "600 K": [0.37, 0.37, 0.37, 0.43], "900 K": [0.4, 0.4, 0.4, 0.47]}, "seebeck_mass_in_electron_masses": {"300 K": [0.91, 0.9, 0.83, 0.32], "600 K": [0.79, 0.78, 0.75, 0.33], "900 K": [0.65, 0.65, 0.62, 0.34]}, "highest_power_factor_over_relaxation_time_1e10_W_per_m_K2_s": {"300 K": 0.09, "600 K": 0.19, "900 K": 0.1}, "doping_at_that_power_factor_per_cm3": {"300 K": 1e+17, "600 K": 1e+17, "900 K": 1e+17}, "seebeck_coefficient_at_that_power_factor_microvolt_per_K": {"300 K": 3, "600 K": 4, "900 K": 3}, "overlap_of_these_bands_eV": 0.55}, "structure": {"cell": {"a": 7.178, "c": 5.85}, "sites": [["Ba", "2c", "1/3", "2/3", 0.25], ["Ta", "2a", 0, 0, 0], ["Se", "6h", 0.8265, 0.653, 0.25]], "relaxed_in": "r²SCAN+rVV10", "starting_structure": "a calculated one from the Materials Project"}, "ground_state": {"method": "r²SCAN+rVV10", "program": "dft", "energy_above_hull_meV_per_atom": 0, "magnetic_order": "none"}, "notes_on_the_results": {"notes": ["The undoped crystal's own electrons and holes change the coefficient by 10 μV/K or more up to 10²¹ per cm³ at 300 K, up to 10²¹ at 600 K and up to 10²¹ at 900 K, and the second set's often at heavier doping and lower temperature too. Those values, of which some even have their sign reversed, hang on the overlap, and on giving electrons and holes the same relaxation time. r²SCAN can close a real gap.", "The bands have an overlap of 0.55 eV, against an overlap of 0.61 eV without spin–orbit coupling. A narrow gap or an overlap can change much with the method, and these results with it.", "Within 0.3 eV of their top, the valence bands have maxima at a point near k = (0.33, 0.33, 0.42) (4 valleys). Here k is in the reciprocal axes of the conventional cell. Valleys with a barrier of under 15 meV between them count as one.", "If the real crystal has a gap, even HSE06 may leave it too narrow or closed, since the structure was relaxed without one, which can move the bonds that set it.", "The undoped values hang on the overlap, and the coefficient above all on the assumption that electrons and holes have the same relaxation time.", "The highest power factor is sought among the dopings of 10¹⁷ to 10²¹ per cm³ that give the coefficient the carriers' own sign, and leave the Fermi level within 0.5 eV of the overlap. At 300, 600 and 900 K it is still rising at one of those limits. At 300, 600 and 900 K its coefficient is under 100 μV/K in size, so the carriers' own conduction of heat would leave a poor thermoelectric."]}, "run_times": {"this_property": ["r²SCAN single point, 2 runs (10 atoms): 11 s (4×4×4 k-mesh) and 15 s (441 k-points) on 4 vCPUs (AMD EPYC).", "r²SCAN single point with band energies, 2 runs (10 atoms, 252 k-points): 13 s (bands at 92 k-points) and 20 s (bands at 249 k-points) on 16 vCPUs (AMD EPYC).", "r²SCAN single point with band energies (10 atoms, 252 k-points, bands at 17 k-points): 16 s on 4 vCPUs (AMD EPYC).", "r²SCAN+SOC single point with band energies, 4 runs (10 atoms, 252 k-points): from 15 s (bands at 24 k-points) to 84 s (bands at 238 k-points) on 16 vCPUs (AMD EPYC), summing to 4.1 min.", "BoltzTraP2, band interpolation and Boltzmann transport (10 atoms, 8 bands, 610 irreducible k-points): 18 s on 4 vCPUs (AMD EPYC).", "BoltzTraP2, band interpolation and search for valleys (10 atoms, 8 bands, 610 irreducible k-points): 15 s on 4 vCPUs (AMD EPYC).", "Together these used 79 vCPU-minutes."]}}